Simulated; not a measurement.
{"formula": "Zn4BeS5", "space_group": "I-4m2", "property": "point defect", "of": {"defect": "Ce on Zn's site", "site": ["Zn", "4e", 0, 0, 0.1981]}, "method": {"name": "r²SCAN supercell at one k-point, searched from several starting structures in PBEsol, corrected for its size, and set against HSE06's band edges", "program": "VASP 6.6.1, with our DFT code for the band edges and the permittivity, and pydefect 0.10.1 for the correction", "known_error": "Levels of a 4f shell weren't checked against measurement, but in r²SCAN Eu's lay 1.1 and 2.9 eV nearer the valence band, in two crystals, than an empirical model of spectra puts them; formation energies were 0.5 eV off for Schottky and Frenkel pairs, nearly all in halides, and a like calculation of neutral oxygen vacancies was 0.8 eV off."}, "notes": ["Each charge's spin was chosen at a k-point that splits degenerate levels, and in PBEsol unless another came close there, so a higher one may be the true one. Only the nearest neighbours are listed, so longer bonds may be left out.", "The remaining notes are on the crystal's structure and ground state.", "The gap in r²SCAN is typically 20 to 30% too narrow, by our tests."], "caution": "Some of these results are doubtful; see the notes after them.", "values": {"stable_charges": null, "transition_levels": null, "formation_energy_with_fermi_level_at_valence_band_top_eV": null, "formation_energy_with_fermi_level_in_mid_gap_eV": null}, "structure": {"cell": {"a": 3.726, "c": 26.625}, "sites": [["Zn", "4e", 0, 0, 0.1981], ["Zn", "4e", 0, 0, 0.4057], ["Be", "2a", 0, 0, 0], ["S", "2c", 0, 0.5, 0.25], ["S", "4f", 0, 0.5, 0.042], ["S", "4f", 0, 0.5, 0.6462]], "relaxed_in": "r²SCAN", "starting_structure": "a calculated one, made by putting other elements into a structure from the Materials Project or the Crystallography Open Database and relaxing it with the learned potential PET-OMat"}, "ground_state": {"method": "r²SCAN", "program": "our DFT code", "energy_above_hull_meV_per_atom": 22, "magnetic_order": "none"}, "notes_on_the_results": {"notes": ["Charges from +2 to −4 were calculated, in a supercell of 90 atoms whose images lie 11.2 Å apart. There, at one mean-value k-point, away from Γ, VASP relaxed 28 defect structures with PBEsol, and then, with r²SCAN, the best at each charge that the defect held. A relaxation stops, often at its first step in the second functional, once it is predicted to gain under 4 meV more in the first or 8 meV in the second, and that gain is counted. One that runs out of steps may have up to 50 meV left. The size correction (after Kumagai and Oba) uses a static permittivity of 8.2 to 8.5 by axis. Of two sites it is on the one that is lowest at a charge of +2, by 0.17 eV in PBEsol. Its other charges were started only there, and on another site its levels may differ.", "The band edges are HSE06's, by our DFT code, 3.8 eV apart. Aligned by the mean electrostatic potential, HSE06's valence-band top lies 0.47 eV below r²SCAN's, and its conduction-band bottom 0.18 eV above r²SCAN's, whose gap is 3.11 eV with the supercell's settings. Unless it is said below, a deep level stays put while those edges move, so its depth changes by that edge's shift.", "The defect's levels aren't settled, since at a charge of −3 a run didn't finish or didn't settle.", "The study goes on without counting those runs of the defect, so none of the numbers below is settled. As the Fermi level rises through the gap, the defect's charge goes from +2 to +1, then 0, then −1. (+2/+1) lies 0.27 eV above the valence-band top and 3.48 eV below the conduction-band bottom. (+1/0) lies 3.14 eV above the valence-band top and 0.61 eV below the conduction-band bottom. (0/−1) lies 3.59 eV above the valence-band top and 0.16 eV below the conduction-band bottom.", "At a charge of +2, it has 4 S at 2.56 to 2.75 Å, where Zn had 4 S at 2.32 Å, and lies 0.8 Å off the site. At a charge of +1, with one unpaired electron and 96% of the atoms' spin on one Ce, it has 4 S at 2.66 Å, where Zn had 4 S at 2.32 Å. At a charge of 0, with two unpaired electrons and 87% of the atoms' spin on one Ce, it has 4 S at 2.68 to 2.71 Å, where Zn had 4 S at 2.32 Å. At a charge of −1, with one unpaired electron and 94% of the atoms' spin on one Ce, it has 4 S at 2.65 to 2.75 Å and 1 Zn at 2.98 Å, where Zn had 4 S at 2.32 Å, and lies 0.4 Å off the site, and one Zn atom has moved 1.2 Å towards the defect's site.", "Formation energy, not settled: 2.15 eV with the Fermi level in mid-gap (0.00 eV at the valence-band top and 3.25 eV at the conduction-band bottom), under the conditions of growth that favour the defect most, with chemical potentials, counted from the elements at 0 K, of −3.11 eV for Ce and 0.00 eV for Zn, in equilibrium with elemental Zn, solid ZnS from the Materials Project and solid Ce₂S₃ from the Materials Project. These energies put the crystal 22 meV per atom above its competing phases of other formulas, which is within the functional's error, so it is taken as level with them, which narrows the chemical potentials' range or fixes them.", "At a charge of 0 the defect can capture a hole from the valence-band top, which frees 3.14 eV. Its luminescence isn't settled, since its levels aren't, so these numbers are only for information. The atoms then move, by 1.5 amu^½ Å in mass-weighted distance, and give 0.24 eV to phonons, so the emission peaks at 2.90 eV. Of that relaxation, 0.11 eV is the correction for the cell's size, mostly for the ions' polarisation beyond it. The motion and its forces are only those within the cell. By the forces that set off that motion, the phonons' mean energy is 35 meV, and so the Huang–Rhys factor is 6.9. That makes the band 0.22 eV wide at half its height in the cold, and 0.28 eV at 300 K. The two states' parabolas cross 8.7 eV up, which is the classical barrier to capture without light. Any error in HSE06's gap passes into these energies.", "At a charge of −3 at least one starting structure didn't settle, or rearranged the whole cell, and is left out. Where Ce has a partly filled d or f shell, its levels are less sure, since r²SCAN misplaces such a shell. Spin–orbit coupling is left out, though it is strong in the f shell of Ce. That near the valence-band top, and at so high a charge, (+2/+1) may not lie in the gap at all, given the error of the correction for the cell's size."]}, "run_times": {"this_property": ["Our DFT code, r²SCAN single point (10 atoms, 49 k-points): 4 s on 4 vCPUs (Intel Xeon 6975P-C).", "Our DFT code, HSE06 single point with band energies (10 atoms, 25 k-points, bands at 3 k-points): 27 s on 16 vCPUs (AMD EPYC).", "Our DFT code, r²SCAN single point with band energies (10 atoms, 144 k-points, bands at 4 k-points): 11 s on 4 vCPUs (AMD EPYC).", "Our DFT code, r²SCAN DFPT Γ-point phonons, permittivity and Born charges with their ground state (10 atoms, 49 k-points, further k-points of its own for the field's response): 24 s on 16 vCPUs (AMD EPYC).", "pydefect, finite-size charge corrections, 32 runs: 2 to 4 s each on 4 vCPUs, summing to 84 s.", "Its runs, timed or not, include those on the perfect crystal, and any on an element, but not those behind its hull of competing phases."]}}